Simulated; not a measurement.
{"material": "NiIn with Fe on 6 of 12 Ni sites and Al on 6 of 12 In sites", "family": "alloyed compounds of solder joints and wire bonds", "design": {"compound": "NiIn", "pad_additive": "Fe", "pad_percent": 50, "solder_additive": "Al", "solder_percent": 50}, "formula": "NiFeInAl", "started_from": "a structure of the plain compound from a list of calculated crystals, which a learned potential may have relaxed", "space_group_of_that_start": "P6/mmm", "method": "r²SCAN, at 0 K, with the cell and atoms relaxed and without spin–orbit coupling", "check_against_measurements": {"summary": "For plain compounds the change of volume passed its check against diffraction, where differences between two missed by 1.6 percentage points (root mean square, 106 crystals), or 2.1 for those of Fe and Co (19). So did an additive's effect on it in alloys without Fe or Co, missing by 0.8 in 10 series. The heat was compared with calorimetry on 52 crystals, and on 11 additions, whose effects it missed by 3.7 kJ for each mole of atoms, against a bar of 2.5, and the energy above rivals is unchecked.", "properties": {"change of volume": {"bar": "missed, with an error in an additive's effect of 1.01 percentage points in alloys with Fe or Co, the only ones that missed, against a bar of 1 and 1.7 for predicting no change", "least_change_taken_as_resolved": "2.2 percentage points"}, "heat of reaction": {"bar": "missed, with an error in a change of 11 kJ for each mole of atoms, against a bar of 8 and 27 for predicting no change", "least_change_taken_as_resolved": "11.1 kJ/mol of atoms"}}}, "warnings": "The compound is in the lowest of the ordered structures that were tried, which isn't always the one that is known, and it may form only when hot or under pressure. Most measured compounds of Cu, Ni, Fe and Co give out more heat than is calculated, so a positive heat needn't mean that one doesn't form. The rivals are the elements and a list of binary compounds, calculated in the same way, with no solid solutions or ternary compounds. Phonons aren't tested.", "volume_change_on_forming_from_the_solid_elements_percent": 0.37, "heat_of_formation_kJ_per_mole_of_atoms": -13.87, "energy_above_its_rivals_kJ_per_mole_of_atoms": 18.76, "rivals_lowest_mixture_by_shares_of_the_atoms": {"Fe": 0.25, "In": 0.25, "NiAl": 0.5}, "largest_move_of_an_atom_on_relaxing_angstrom": 0.2, "largest_strain_of_the_cells_shape_percent": 1.7, "passes_the_test_of_stability": false, "test_of_stability": "On relaxing, no atom moves by over 0.6 Å and the cell's shape strains by at most 12%. The crystal also lies at most 5 kJ for each mole of atoms above its rivals, or, if the compound without additives already lies above its own rivals, at most 5 kJ more than that.", "volume_cubic_angstrom_per_atom": 16.176, "density_g_per_cm3": 6.578, "structure_before_relaxing": {"cell_angstrom": [[6.5594, 0.0, 0.0], [-1.2076, 6.4472, 0.0], [-2.6759, -3.2236, 8.7418]], "symbols": ["Al", "Al", "In", "Fe", "Fe", "Fe", "Al", "In", "In", "Ni", "Ni", "Ni", "Al", "Al", "In", "Ni", "Ni", "Ni", "In", "Al", "In", "Fe", "Fe", "Fe"], "fractional_positions": [[0.41667, 0.91667, 0.83333], [0.08333, 0.08333, 0.66667], [0.0, 0.0, 0.0], [0.75, 0.0, 0.75], [0.0, 0.75, 0.75], [0.25, 0.75, 0.0], [0.91667, 0.41667, 0.83333], [0.58333, 0.58333, 0.66667], [0.5, 0.5, 0.0], [0.25, 0.5, 0.75], [0.5, 0.25, 0.75], [0.75, 0.25, 0.0], [0.91667, 0.91667, 0.33333], [0.58333, 0.08333, 0.16667], [0.5, 0.0, 0.5], [0.25, -0.0, 0.25], [0.5, 0.75, 0.25], [0.75, 0.75, 0.5], [0.41667, 0.41667, 0.33333], [0.08333, 0.58333, 0.16667], [-0.0, 0.5, 0.5], [0.75, 0.5, 0.25], [-0.0, 0.25, 0.25], [0.25, 0.25, 0.5]]}, "structure_after_relaxing": {"cell_angstrom": [[6.6642, -0.0929, 0.0177], [-1.3184, 6.5336, -0.016], [-2.6493, -3.2376, 8.9408]], "symbols": ["Al", "Al", "In", "Fe", "Fe", "Fe", "Al", "In", "In", "Ni", "Ni", "Ni", "Al", "Al", "In", "Ni", "Ni", "Ni", "In", "Al", "In", "Fe", "Fe", "Fe"], "fractional_positions": [[0.41714, 0.93527, 0.84208], [0.09156, 0.09372, 0.67579], [-0.00667, 0.00155, 0.00878], [0.75342, 0.00935, 0.7519], [0.00894, 0.76291, 0.76027], [0.25091, 0.75079, -0.00019], [0.91541, 0.41991, 0.84173], [0.58053, 0.58406, 0.67676], [0.49521, 0.4786, -0.01588], [0.23157, 0.50272, 0.75317], [0.49534, 0.22315, 0.73497], [0.75374, 0.24863, 0.00035], [0.9083, 0.91466, 0.33096], [0.5862, 0.0785, 0.16853], [0.50418, -0.01244, 0.48308], [0.24205, -0.01177, 0.24548], [0.50464, 0.74259, 0.23028], [0.77312, 0.76766, 0.50754], [0.41781, 0.42176, 0.33056], [0.08529, 0.5891, 0.16808], [0.00292, 0.51009, 0.50615], [0.76019, 0.49634, 0.24537], [-0.00838, 0.25666, 0.25866], [0.23659, 0.23621, 0.49558]]}, "additives_sites": "One ordered arrangement, the lowest that the learned potential PET-MAD found on relaxing candidates. It also gave the starting volume.", "moments_from_a_parallel_start_bohr_magnetons": [-0.04, -0.05, -0.04, 2.68, 2.54, 2.64, -0.04, -0.02, -0.02, 0.36, 0.26, 0.3, -0.05, -0.04, -0.02, 0.28, 0.22, 0.31, -0.02, -0.04, -0.04, 2.53, 2.36, 2.6], "run_times": ["search of arrangements with the learned potential PET-MAD (24 atoms): 217 s on 16 vCPUs (AMD EPYC).", "r²SCAN relaxation of the cell, 2 runs (24 atoms): 4,844 to 5,550 s each on 16 vCPUs (Intel Xeon).", "r²SCAN relaxation of the cell, 2 runs (24 atoms): 3,170 to 3,768 s each on 60 vCPUs (Intel Xeon)."]}